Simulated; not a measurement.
{"formula": "ZrCu6In6", "space_group": "Immm", "property": "optical response and colour of a metal", "method": {"name": "r²SCAN", "program": "dft", "known_error": "In our tests on 21 metals, its reflectance near 633 nm missed the measured one by 4 percentage points in the median, but by 19 to 28 in copper, TiN and AuAl₂, and in an earlier test by 38 in VN."}, "notes": ["The spectrum is that of independent particles, without local fields or spin–orbit coupling. The free electrons' damping isn't calculated, but taken as 0.1 eV. The transitions between bands are smeared by 0.1 eV, and their lifetimes, which would smooth peaks and dips, are left out.", "A reflectance is a flat surface's at normal incidence, and the colour is that of its mirror reflection in daylight. They and ε are means over polarisations. The film is free-standing and has that mean ε, and the sunlight is AM1.5G. The sphere is far smaller than the wavelength, and a value for a range is a mean over photon energy. The dip is the lowest clear local minimum from 390 to 750 nm, and its place is only rough.", "r²SCAN puts the filled d bands of Cu too high, so any transitions from them begin too low, in a true metal by some tenths of an eV.", "The lowest plasmon is taken as the first energy at which ε₁ rises through zero with an ε₂ under 2, or under 5 if that zero is sharp. The strongest peak of energy loss can lie far higher. Over 8 eV ε₁ often grazes zero, so the plasmon can be many eV wide, and another zero could have counted. Its energy hasn't been tested against measurement."], "structure": {"cell": {"a": 5.417, "b": 8.996, "c": 9.045}, "sites": [["Zr", "2a", 0, 0, 0], ["Cu", "4h", 0, 0.2563, 0.5], ["Cu", "8k", 0.25, 0.25, 0.25], ["In", "4g", 0, 0.3354, 0], ["In", "4i", 0, 0, 0.3372], ["In", "4j", 0.5, 0, 0.1697]], "relaxed_in": "r²SCAN", "starting_structure": "a guess, made by putting other elements into another crystal's structure, and relaxing or resizing it with learned potentials"}, "values": {"unscreened_plasma_energy_of_free_electrons_eV": 4.81, "least_unscreened_plasma_energy_over_polarisations_eV": 4.62, "polarisation_of_plasmon_and_onset": "none, as they are those of the mean ε", "lowest_plasmon_eV": 12.67, "interband_onset_eV": null, "reflectance_percent": {"450 nm": 63, "550 nm": 57, "633 nm": 56, "650 nm": 56}, "permittivity_at_633_nm": {"ε1": 2.0, "ε2": 23}, "dip_in_reflectance": {"wavelength_nm": 610, "reflectance_percent": 55}, "interband_ε2": {"0.5 eV": 67, "0.75 eV": 43, "1 eV": 36, "1.25 eV": 31, "1.5 eV": 29, "2 eV": 23, "3 eV": 22, "5 eV": 6.8}, "colour_CIELAB": {"L*": 80, "a*": 1, "b*": -5, "C*": 5}, "sunlight_absorbed_by_an_opaque_piece_percent": 38, "daylight_through_a_10_nm_film_percent": 16, "width_of_hyperbolic_range_eV": 0.0, "absorption_of_a_small_sphere_in_water_um2_per_um3": {"400 to 700 nm": 10, "700 to 1350 nm": 4.7}, "mean_interband_ε2_from_800_to_2500_nm": 38}, "ground_state": {"method": "r²SCAN", "program": "dft", "energy_above_hull_meV_per_atom": 7, "magnetic_order": "none"}, "notes_on_the_results": {"notes": ["The free electrons' plasma energy is 4.81 eV (5.0 along a, 4.8 along b and 4.6 along c). The mean ε₁ first rises through zero at 1.48 eV, but with an ε₂ of 29 that is too damped to count as a plasmon. The lowest zero that is sharp, or has little loss, is the plasmon at 12.67 eV.", "Up to 8 eV, the mean ε₂ of the transitions between bands has a local peak of 29 at 2.6 eV. It is already over 1 at 0.3 eV, the lowest energy that is looked at, so no onset is given. A clear window, in which it stays under 1 just above the plasmon, is looked for only where the plasmon lies under 5 eV.", "At 633 nm, by axis, ε is −1.1 + 25i along a, 10 + 23i along b and −2.9 + 22i along c. Depending on the polarisation, it reflects 58% along a, 51% along b and 58% along c, a contrast of 7 points.", "The absorption of a small sphere of it in water has no strong, clear peak between 0.5 and 5 eV, but rises to 74 μm² per μm³ by 5 eV. The sphere's plasmon needs ε₁ near −3.5 and a small ε₂.", "From 1.08 eV to 2.09 eV, ε₁ is negative for one polarisation and positive for another, and that is the widest of several such stretches. But to count as hyperbolic it has to be larger in size than ε₂ in both, and no such range is 0.05 eV wide. Within that stretch it comes nearest at 1.77 eV, where ε is 0.64 + 26i along a, 6.0 + 23i along b and −6.7 + 25i along c."]}, "run_times": {"this_property": ["r²SCAN single point with independent-particle optics (13 atoms, 256 k-points, 128-point k-mesh for the optics, 175 bands, k·p interpolation between the k-points): 2.7 min on 4 vCPUs (AMD EPYC)."]}}